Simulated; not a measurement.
{"material": "amorphous B₅₈Si₂₀Al₁₆P₆ oxide", "family": "silicate glasses and oxynitrides", "design": {"base": "B", "second": "Si", "second_percent": 20, "third": "Al", "third_percent": 16, "fourth": "P", "fourth_percent": 6, "nitrogen": 0}, "nominal_atomic_percent": {"Al": 6.02, "B": 21.8, "O": 62.41, "P": 2.26, "Si": 7.52}, "method": "One cell of this glass, which learned potentials quenched from the melt and DFT then relaxed. One cell's values scatter about the glass's. Springs kept the hot anions from pairing. So fast a quench leaves more disorder than a real glass has, and the composition may really crystallise or unmix. VASP then calculated the cells in r²SCAN+rVV10 at one k-point, without spin. A cell counts as relaxed if no force is over 0.15 eV/Å. A learned potential proposes how the ions follow a strain or a field, and directions in which it slides are pinned. That can leave one cell's modulus a fifth too high. The moduli are Voigt's averages, an upper bound. Neighbours are counted within 1.32 times the cation's usual distance to its three nearest anions, and their means are over the cations. The mean bond length averages each kind of bond's median. The formation energy is from the elements' crystals and molecules, whose runs had their own cutoff and k-meshes, with no correction. The electrons' responses are plain r²SCAN's. The spectrum is of independent electrons on a finer mesh, with the empty bands raised by HSE06's shift. Tauc's line is fitted where α is 30,000 to 200,000 per cm, and no gap is given where it ends well below the cells' lowest transitions. The index is at 633 nm, from ε∞ in a finite field, with that spectrum's dispersion.", "check_against_measurements": {"summary": "Against measurements on dense films and bulk glasses of oxides and oxynitrides, this method's mean error, and its root-mean-square error in a change, were: density 1% low and 5% (45 cases); Young's modulus 18% low and 21% (29 cases); index 1% high and 3% (34 cases); dielectric constant κ 3% low and 37% (76 cases); Tauc gap 13% low and 23% (31 cases, and 1 with no value). Over amorphous materials of all sorts, they were 1% high and 2% for 50 bond lengths, and 1% high and 13% for 53 coordination numbers. No formation energy or thermal conductivity was compared.", "properties": {"density": {"bar": "met", "least_change_taken_as_resolved": "12%"}, "Young's modulus": {"bar": "missed, with an error in a change of 21% (23% among films), against a bar of 11% and 64% for predicting no change", "least_change_taken_as_resolved": "26%"}, "refractive index": {"bar": "missed, with an error in a change of 4.1% among films, against a bar of 3.5% and 19% for predicting no change", "least_change_taken_as_resolved": "7%"}, "dielectric constant κ": {"bar": "missed, with an error in a change of 37% (45% among films), against a bar of 15% and 90% for predicting no change", "least_change_taken_as_resolved": "57%"}, "Tauc gap": {"bar": "missed, with an error in a change of 23%, against a bar of 9% and 39% for predicting no change", "least_change_taken_as_resolved": "26%"}, "mean bond length": {"bar": "missed, with an error in a change of 2.7% among films, against a bar of 2% and 22% for predicting no change", "least_change_taken_as_resolved": "4%"}, "mean coordination number": {"bar": "missed, with an error in a change of 13% (15% among films), against a bar of 10% and 69% for predicting no change", "least_change_taken_as_resolved": "17%"}}}, "atoms_in_the_cell": {"Al": 6, "B": 22, "O": 63, "P": 2, "Si": 8}, "density_g_per_cm3": 2.113, "youngs_modulus_gpa": 38.137, "mean_coordination": 3.421, "mean_bond_length_angstrom": 1.509, "formation_energy_ev_per_atom": -2.701, "static_dielectric_constant": 4.022, "refractive_index": 1.487, "tauc_gap_ev": 7.639, "bulk_modulus_gpa": 25.434, "shear_modulus_gpa": 15.254, "electronic_dielectric_constant": 2.185, "hse06_gap_between_levels_at_gamma_ev": 6.674, "failures": [], "structure_from_the_learned_potential": {"cubic_cell_side_angstrom": 10.99, "positions_angstrom": {"Al": [[1.416, 5.745, 5.686], [1.264, 3.009, 4.101], [7.391, 4.032, 6.831], [3.284, 1.103, 2.317], [7.816, 6.95, 0.718], [0.037, 0.765, 6.053]], "B": [[4.829, 10.396, 10.7], [9.313, 2.336, 7.543], [7.892, 8.611, 9.157], [3.592, 2.064, 7.379], [3.686, 1.928, 4.954], [9.66, 8.191, 2.63], [3.41, 9.228, 6.68], [3.826, 6.818, 4.252], [1.613, 7.527, 9.588], [8.25, 0.209, 6.313], [2.378, 5.354, 10.508], [3.203, 3.792, 8.869], [7.93, 1.762, 2.95], [10.962, 5.084, 3.084], [0.951, 10.945, 8.533], [0.445, 3.318, 6.748], [10.739, 10.716, 0.692], [0.607, 1.665, 1.832], [9.767, 10.155, 9.661], [1.682, 6.134, 1.712], [1.106, 7.987, 3.217], [1.193, 7.855, 7.325]], "O": [[6.512, 2.72, 0.125], [8.929, 9.484, 8.857], [8.556, 4.271, 5.539], [3.48, 10.511, 3.107], [8.602, 0.938, 3.767], [0.903, 4.793, 4.167], [7.132, 5.503, 3.697], [4.727, 1.333, 7.514], [4.825, 7.036, 8.688], [2.888, 2.166, 3.831], [2.759, 4.124, 10.111], [0.289, 2.572, 2.781], [1.673, 9.011, 3.958], [9.326, 1.07, 6.769], [5.561, 4.901, 10.064], [6.929, 8.629, 8.168], [7.859, 3.083, 3.131], [10.79, 7.754, 3.351], [8.203, 2.894, 7.93], [5.63, 4.568, 1.699], [10.554, 0.912, 1.312], [3.998, 4.598, 8.094], [10.579, 2.854, 7.713], [10.691, 0.017, 9.091], [3.14, 2.396, 6.111], [2.324, 8.308, 10.453], [0.758, 8.038, 8.634], [7.834, 5.197, 0.368], [1.97, 7.253, 2.463], [1.759, 6.174, 9.606], [4.606, 5.998, 3.549], [9.657, 4.962, 3.255], [2.589, 5.746, 0.803], [6.965, 0.498, 6.525], [0.533, 5.426, 1.894], [1.88, 1.453, 1.427], [9.175, 7.458, 1.669], [4.786, 1.757, 1.731], [4.863, 1.264, 4.885], [1.14, 0.2, 7.225], [7.21, 1.12, 1.914], [2.42, 8.459, 7.102], [2.045, 10.687, 9.322], [9.691, 10.123, 0.034], [1.17, 4.418, 6.784], [2.904, 2.525, 8.452], [3.244, 10.053, 5.53], [8.642, 10.147, 5.562], [4.076, 8.233, 4.024], [0.511, 2.447, 5.611], [5.873, 0.297, 0.016], [0.964, 10.053, 0.751], [10.871, 10.95, 4.543], [9.169, 9.433, 3.001], [7.77, 7.868, 10.245], [0.599, 7.092, 6.414], [4.637, 9.25, 7.213], [6.368, 7.111, 1.729], [3.619, 10.504, 0.374], [6.564, 5.322, 7.626], [5.012, 9.454, 9.78], [2.919, 6.41, 5.131], [6.188, 3.043, 6.075]], "P": [[3.146, 9.45, 4.116], [6.066, 1.521, 0.963]], "Si": [[2.207, 9.905, 10.721], [5.306, 5.48, 8.579], [9.37, 10.541, 4.136], [5.367, 8.537, 8.48], [5.948, 5.868, 2.64], [8.301, 4.437, 3.972], [5.772, 1.543, 6.262], [6.454, 4.413, 0.311]]}}, "structure_relaxed_by_dft": {"cubic_cell_side_angstrom": 11.001, "positions_angstrom": {"Al": [[1.42, 5.744, 5.693], [1.265, 3.004, 4.114], [7.403, 4.038, 6.83], [3.277, 1.096, 2.312], [7.841, 6.947, 0.707], [0.049, 0.768, 6.058]], "B": [[4.829, 10.401, 10.731], [9.33, 2.338, 7.547], [7.905, 8.608, 9.156], [3.59, 2.058, 7.38], [3.692, 1.917, 4.95], [9.679, 8.194, 2.629], [3.386, 9.254, 6.699], [3.831, 6.837, 4.263], [1.604, 7.541, 9.591], [8.268, 0.207, 6.322], [2.385, 5.367, 10.507], [3.205, 3.786, 8.874], [7.936, 1.763, 2.952], [10.981, 5.085, 3.091], [0.964, 10.963, 8.549], [0.459, 3.321, 6.765], [10.735, 10.717, 0.707], [0.596, 1.659, 1.844], [9.777, 10.158, 9.667], [1.703, 6.153, 1.714], [1.122, 8.008, 3.218], [1.169, 7.862, 7.323]], "O": [[6.503, 2.724, 0.139], [8.937, 9.493, 8.853], [8.568, 4.269, 5.537], [3.487, 10.528, 3.117], [8.619, 0.94, 3.76], [0.901, 4.787, 4.182], [7.146, 5.508, 3.693], [4.738, 1.341, 7.518], [4.825, 7.039, 8.691], [2.881, 2.146, 3.83], [2.762, 4.132, 10.114], [0.29, 2.579, 2.789], [1.685, 9.034, 3.962], [9.349, 1.067, 6.779], [5.568, 4.91, 10.071], [6.919, 8.644, 8.183], [7.87, 3.088, 3.125], [10.817, 7.764, 3.35], [8.215, 2.901, 7.924], [5.629, 4.582, 1.701], [10.545, 0.898, 1.339], [4.012, 4.587, 8.101], [10.593, 2.865, 7.727], [10.712, 0.005, 9.109], [3.142, 2.386, 6.107], [2.312, 8.321, 10.464], [0.748, 8.061, 8.64], [7.842, 5.19, 0.374], [1.988, 7.285, 2.452], [1.768, 6.188, 9.598], [4.625, 6.035, 3.552], [9.674, 4.963, 3.253], [2.595, 5.764, 0.79], [6.984, 0.505, 6.535], [0.56, 5.439, 1.916], [1.869, 1.439, 1.427], [9.186, 7.458, 1.672], [4.78, 1.758, 1.734], [4.876, 1.261, 4.887], [1.15, 0.213, 7.239], [7.197, 1.123, 1.922], [2.386, 8.477, 7.078], [2.055, 10.703, 9.345], [9.694, 10.13, 0.029], [1.198, 4.415, 6.795], [2.896, 2.522, 8.451], [3.244, 10.085, 5.543], [8.653, 10.159, 5.555], [4.077, 8.261, 4.061], [0.513, 2.447, 5.623], [5.867, 0.311, 0.017], [0.954, 10.057, 0.757], [10.888, 10.969, 4.548], [9.198, 9.445, 2.998], [7.807, 7.846, 10.235], [0.581, 7.079, 6.42], [4.602, 9.276, 7.262], [6.39, 7.114, 1.715], [3.617, 10.512, 0.392], [6.57, 5.322, 7.627], [5.022, 9.445, 9.826], [2.911, 6.416, 5.126], [6.204, 3.046, 6.073]], "P": [[3.152, 9.478, 4.133], [6.058, 1.523, 0.972]], "Si": [[2.204, 9.915, 10.745], [5.311, 5.482, 8.582], [9.388, 10.555, 4.131], [5.356, 8.55, 8.507], [5.959, 5.884, 2.642], [8.315, 4.439, 3.966], [5.787, 1.544, 6.266], [6.452, 4.419, 0.312]]}}, "run_times": ["melt and quench on the learned potential PET-MAD-S 1.6 (with VASP's single points, to correct its pressure), 6 runs (98 to 101 atoms): 3,365 to 6,666 s each on 4 vCPUs (AMD EPYC, Intel Xeon).", "r²SCAN+rVV10 relaxation in VASP, 6 runs (98 to 101 atoms): 336 to 2,295 s each on 16 vCPUs (AMD EPYC, Intel Xeon).", "r²SCAN response to a field in VASP, 4 runs (98 to 101 atoms): 1,276 to 1,841 s each on 16 vCPUs (AMD EPYC).", "r²SCAN+rVV10 force constants in VASP, 4 runs (98 to 101 atoms): 421 to 746 s each on 16 vCPUs (AMD EPYC, Intel Xeon).", "r²SCAN+rVV10 elastic constants in VASP, 6 runs (98 to 101 atoms): 713 to 2,201 s each on 16 vCPUs (AMD EPYC).", "HSE06 levels in VASP, 4 runs (98 to 101 atoms): 115 to 181 s each on 16 vCPUs (AMD EPYC, Intel Xeon).", "r²SCAN optical spectrum in VASP, 4 runs (98 to 101 atoms): 588 to 1,001 s each on 16 vCPUs (AMD EPYC).", "r²SCAN response to a field in VASP (again, by damped steps, as the Born charges had missed their sum rule), 2 runs (98 to 101 atoms): 1,782 to 2,513 s each on 16 vCPUs (AMD EPYC)."]}